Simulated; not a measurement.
{"formula": "HoCo3B2", "space_group": "P6/mmm", "property": "Bader charges", "method": {"name": "r²SCAN, with Bader's analysis of the density", "program": "our DFT code", "known_error": "In our tests on ten compounds of lanthanides with 4f in the core, our DFT code's charge on the lanthanide was 0.03 to 0.08 e higher than VASP's, and no other element's differed by more."}, "notes": ["A Bader charge is not an oxidation state: in a salt it's usually smaller, and in an alloy it also counts how the atoms share the space.", "Our own script averages the atoms' charges, and gives any maximum of the density on a bond between two like atoms of a non-metal or metalloid to those atoms.", "Electrons between the atoms, as in an electride, count as an atom's unless the density has a maximum there.", "The remaining notes are on the crystal's structure and ground state.", "Ho is calculated as trivalent, with its 4f electrons held in the core, so their moment and levels are left out. Its PAW file is pslibrary's, regenerated with an added f projector that was set by agreement with VASP.", "r²SCAN puts the magnetic metals Cr, Fe and Co too low in energy beside many of their compounds, so one that has been made can seem unstable, most of all where that element is among its competing phases.", "r²SCAN can give a metal moments that are too large, or that the real one lacks, and can choose the wrong order."], "values": {"mean_charges_e": {"Ho": 1.52, "Co": -0.19, "B": -0.48}, "mean_basin_volumes_Å3": {"Ho": 13.6, "Co": 11.1, "B": 8.4}}, "structure": {"cell": {"a": 5.008, "c": 2.935}, "sites": [["Ho", "1a", 0, 0, 0], ["Co", "3g", 0.5, 0, 0.5], ["B", "2c", "1/3", "2/3", 0]], "relaxed_in": "r²SCAN", "starting_structure": "a measured one from the Crystallography Open Database"}, "ground_state": {"method": "r²SCAN", "program": "our DFT code", "energy_above_hull_meV_per_atom": 15, "magnetic_order_without_4f_moments": "antiferromagnetic"}, "run_times": {"this_property": ["Our DFT code, r²SCAN single point with Bader charges (12 atoms, 850 k-points, spin-polarised): 48 s on 16 vCPUs (AMD EPYC)."]}}